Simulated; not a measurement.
{"material": "I4/mmm In(101) on P-3c1 Mg₄Nb₂O₉(0001)", "family": "metals on semiconductors and insulators", "design": {"substrate": "Mg4Nb2O9", "film": "In", "fit": 1}, "method": "One abrupt interface between two stoichiometric slabs in vacuum, at 0 K, with the film strained to the substrate. Indices are on the axes of each space group's standard setting. Each crystal was relaxed beforehand in r²SCAN+rVV10 in VASP. The learned potential PET-MAD ranked its faces and endings, and with D3 chose the arrangement, and but for magnetic metals and some other magnets set the film's thinning and inner displacements and each slab's far face, which DFT holds as they are. r²SCAN+rVV10 in our DFT code (PAW, 480 eV, dipole correction) relaxed up to 6 Å on each side of the interface, and the same atoms of each slab alone, for up to three pairs of endings. The values are those of the pair with the highest work of separation less the cost of its two cuts, which is the potential's less what the bare slabs gain in DFT. Band edges are those of the unstrained bulk crystals in HSE06, plus any spin–orbit shift from r²SCAN in VASP, lined up by the atoms' potentials in each slab's middle, and followed to the interface along any field there.", "check_against_measurements": {"summary": "The barriers were compared with published measurements on 249 pairs, whatever face was measured and with a pair's two barriers related by its measured gap, and were 0.45 eV off for electrons and 0.53 for holes (root mean square), with the largest misses on wide gaps. Their differences between two substrates under one metal beat predicting none, though for electrons only narrowly without the gaps of over 5 eV, but those between two metals on one substrate didn't: they were 0.44 eV off against 0.38, though 70% of those measured at 0.2 eV or more had the right sign. The works were compared with those of 62 pairs, mostly from liquid drops on ceramics or glass and then raised by 28% (the median by which the solid metals' calculated surface energies exceed their liquids' measured surface tensions), and were 0.76 J/m² too high on average, most of all on nitrides, SiC and diamond, and their differences were worse than predicting none (1.04 against 0.54 J/m²). The dipole is unchecked. Where two metals' barriers were calculated to differ by 0.65 eV or more, the measured difference was typically a third of that, so a ranking of metals is the calculation's, and may not hold in real contacts. The 25 electron barriers that were calculated at 0.6 eV or less, with 1.5 eV or more for holes, were 0.5 eV too low on average. About a fifth of the library was added after this comparison: most of its magnets, ordered alloys and semimetals, every crystal of over 24 atoms, and those with Pr, Nd or a noble gas. Eleven electron barriers with those metals, seven of them Cr's, were then 0.77 eV off, or 0.43 without Cr on BN, which was 2.2 eV too low. Three more were stopped unfinished.", "properties": {"electron barrier": {"bar": "missed, with an error in a change of substrate of 0.63 eV, against a bar of 0.40 and 1.31 for predicting no change", "least_change_taken_as_resolved": "0.65 eV"}, "hole barrier": {"bar": "missed, with an error in a change of substrate of 0.80 eV, against a bar of 0.40 and 1.71 for predicting no change", "least_change_taken_as_resolved": "0.8 eV"}}, "failed": {"a barrier's change between two metals on one substrate": "an error of 0.44 eV, against a bar of 0.40 and 0.38 for predicting no change", "work of separation": "an error in a change of 1.04 J/m², against a bar of 0.45 and 0.54 for predicting no change"}}, "warnings": ["Only those faces of Mg₄Nb₂O₉ that have small cells were tried, so it may have one of lower energy.", "Nothing tests how far the two crystals would react in time, or whether this interface could be grown. Other faces, endings or oxygen contents can give very different values."], "caution": "Some of these results are doubtful; see the notes after them.", "substrate": {"formula": "Mg4Nb2O9", "space_group": "P-3c1", "face": "(0001)", "cells_in_the_ending": 1, "outer_planes_before_relaxing": "Mg, O₃ at 0.9 Å, Nb at 1.7 Å, Mg at 2.4 Å", "on_the_relaxed_bare_face": "each element's outermost atom lies at a depth of 0.0 Å for Mg, 0.3 Å for O and 1.1 Å for Nb", "hse06_gap_eV": 5.25, "r2scan_rvv10_gap_without_spin_orbit_coupling_eV": 4.14, "spin_orbit_coupling_included": true, "bare_ionisation_energy_eV": 6.45, "bare_electron_affinity_eV": 1.21}, "film": {"formula": "In", "space_group": "I4/mmm", "face": "(101)", "cells_in_the_ending": 1, "outer_planes_before_relaxing": "In, In at 2.7 Å", "note": "The lattice lengths are the unstrained crystal's, and the bare levels the strained film's.", "bare_work_function_eV": 3.98}, "fit": "7 cells of In(101) on 3 of Mg₄Nb₂O₉(0001), with [1-5-1] along [1-100], in 68.6 Å² and 170 atoms; the film is strained by +1.7% and +1.1% in the plane and −2.2% along its normal", "values": {"electron_barrier_eV": 1.89, "hole_barrier_eV": 3.36, "work_of_separation_J_per_m2": 0.61, "shortest_distance_across_A": 2.38, "interface_dipole_eV": 0.89}, "standard_errors": {}, "definitions": {"electron_barrier_eV": "The substrate's conduction edge less the Fermi level.", "hole_barrier_eV": "The Fermi level less the substrate's valence edge.", "work_of_separation_J_per_m2": "The energy to part the interface into two relaxed slabs, with the film still strained.", "shortest_distance_across_A": "The shortest distance between an atom of the substrate and one of the film.", "interface_dipole_eV": "How far joining raises the film's levels against the substrate's, from where a common vacuum level puts them."}, "search": ["the learned potential PET-MAD, with D3's dispersion, relaxed 32 placings, and has a work of separation of 0.59 J/m² for this one", "Mg₄Nb₂O₉ ends, before relaxing and in one cell of its face, in Mg, O₃ at 0.9 Å, Nb at 1.7 Å, Mg at 2.4 Å"], "other_endings": [], "bonding": "shortest distance across 2.38 Å (In–O, the film's atom first); contacts within 1.17 times their covalent radii and 0.7 Å of both atoms' shortest: In–O 4.4 per nm² at 2.38–2.39 Å, In–Mg 7.3 per nm² at 3.01–3.30 Å", "structure": {"cell_A": [[0.0, 8.899, 0.0], [-7.707, -4.449, 0.0], [0.0, 0.0, 46.08]], "symbols": "Mg O O O Nb Mg O O O Mg Nb O O O Mg Mg O O O Nb Mg O O O Mg Nb O O O Mg Mg O O O Nb Mg O O O Mg Nb O O O Mg Mg O O O Nb Mg O O O Mg Nb O O O Mg Mg O O O Nb Mg O O O Mg Nb O O O Mg Mg O O O Nb Mg O O O Mg Nb O O O Mg Mg O O O Nb Mg O O O Mg Nb O O O Mg Mg O O O Nb Mg O O O Mg Nb O O O Mg Mg O O O Nb Mg O O O Mg Nb O O O Mg In In In In In In In In In In In In In In In In In In In In In In In In In In In In In In In In In In In", "substrate_atoms": 135, "positions_from_the_learned_potential_A": [[-5.14, 2.96, 6.75], [-0.95, 1.39, 7.09], [-3.46, 0.13, 7.1], [-3.3, 2.92, 7.1], [-5.14, -0.0, 7.91], [-2.57, 1.48, 8.48], [-6.95, 3.15, 9.41], [-4.39, 1.3, 9.41], [-1.51, -0.01, 9.41], [-5.14, 2.97, 10.28], [-5.14, -0.0, 10.92], [-3.54, 3.03, 11.73], [-5.99, 4.32, 11.73], [-5.88, 1.55, 11.73], [-2.57, 1.48, 12.68], [-5.14, 2.97, 13.13], [-4.17, 1.42, 14.08], [-1.72, 0.13, 14.08], [-1.82, 2.9, 14.08], [-5.14, -0.0, 14.88], [-2.57, 1.48, 15.57], [-5.88, 1.29, 16.39], [-3.31, 3.16, 16.39], [-3.65, -0.0, 16.39], [-5.14, 2.97, 17.21], [-5.14, -0.0, 17.9], [-6.74, 3.03, 18.7], [-4.28, 4.32, 18.7], [-4.39, 1.55, 18.7], [-2.57, 1.48, 19.65], [-5.14, 2.97, 20.1], [-0.97, 1.42, 21.05], [-3.42, 0.13, 21.05], [-3.32, 2.9, 21.05], [-5.14, 0.0, 21.85], [-2.56, 1.47, 22.53], [-6.95, 3.15, 23.35], [-4.4, 1.31, 23.35], [-1.49, -0.01, 23.38], [-5.14, 2.97, 24.21], [-5.13, 0.02, 24.85], [-3.54, 3.01, 25.72], [-5.98, 4.33, 25.72], [-5.9, 1.57, 25.71], [-2.5, 1.47, 26.29], [-0.0, 2.96, 6.75], [-3.52, 5.84, 7.09], [-6.03, 4.58, 7.1], [-5.87, -1.52, 7.1], [-0.0, 8.9, 7.91], [-5.14, 5.93, 8.48], [-1.81, 3.15, 9.41], [-6.96, -3.14, 9.41], [-4.07, 4.44, 9.41], [-0.0, 2.97, 10.28], [-7.71, 4.45, 10.92], [-6.11, -1.42, 11.73], [-0.85, 4.32, 11.73], [-0.75, 1.55, 11.73], [-5.14, -2.97, 12.68], [-0.0, 2.97, 13.13], [-6.74, -3.03, 14.08], [-4.28, 4.58, 14.08], [-4.39, -1.55, 14.08], [0.0, 0.0, 14.88], [-5.14, -2.97, 15.57], [-0.75, 1.29, 16.39], [-5.88, -1.29, 16.39], [-6.22, 4.45, 16.39], [-0.0, 2.97, 17.21], [0.0, 0.0, 17.9], [-1.6, 3.03, 18.7], [-6.85, -0.13, 18.7], [-6.96, -2.9, 18.7], [-5.14, -2.97, 19.65], [-0.0, 2.97, 20.1], [-3.54, 5.87, 21.05], [-5.99, 4.58, 21.05], [-5.88, -1.55, 21.05], [-7.7, 4.45, 21.85], [-5.13, -2.95, 22.53], [-1.83, 3.15, 23.37], [-6.95, -3.15, 23.37], [-4.08, 4.44, 23.35], [-0.0, 2.97, 24.31], [-7.7, 4.44, 24.85], [-6.08, -1.35, 25.66], [-0.92, 4.31, 25.66], [-0.71, 1.5, 25.66], [-5.16, -2.89, 26.29], [-2.57, 7.41, 6.75], [-6.09, 1.39, 7.09], [-0.89, 4.58, 7.1], [-0.73, 7.37, 7.1], [-2.57, 4.45, 7.91], [-0.0, 5.93, 8.48], [-4.38, -1.3, 9.41], [-1.83, 5.75, 9.41], [-6.64, -0.01, 9.41], [-2.57, -1.48, 10.28], [-2.57, 4.45, 10.92], [-0.97, 7.48, 11.73], [-3.42, -0.13, 11.73], [-3.32, 6.0, 11.73], [-7.71, 1.48, 12.68], [-2.57, 7.42, 13.13], [-1.6, 5.87, 14.08], [-6.85, 0.13, 14.08], [-6.96, 2.9, 14.08], [-2.57, 4.45, 14.88], [-7.71, 1.48, 15.57], [-3.31, 5.74, 16.39], [-0.75, 7.61, 16.39], [-1.08, 4.45, 16.39], [-2.57, 7.42, 17.21], [-2.57, 4.45, 17.9], [-4.17, -1.42, 18.7], [-1.72, -0.13, 18.7], [-1.82, 6.0, 18.7], [-7.71, 1.48, 19.65], [-2.57, 7.42, 20.1], [-6.11, 1.42, 21.05], [-0.85, 4.58, 21.05], [-0.75, 7.35, 21.05], [-2.57, 4.45, 21.85], [-0.01, 5.93, 22.53], [-4.38, -1.28, 23.38], [-1.84, 5.75, 23.38], [-6.64, 0.01, 23.37], [-2.57, -1.48, 24.33], [-2.59, 4.45, 24.85], [-0.91, 7.48, 25.68], [-3.45, -0.07, 25.68], [-3.35, 5.95, 25.67], [-0.05, 5.88, 26.27], [-2.61, -1.41, 39.33], [-4.09, -0.14, 36.68], [-2.28, 0.5, 34.11], [-2.66, -1.43, 31.52], [-3.29, 5.58, 28.91], [-0.41, 1.14, 39.33], [-1.89, 2.4, 36.68], [-0.08, 3.04, 34.11], [-0.54, 1.04, 31.57], [-0.77, 7.83, 28.85], [-5.91, -0.77, 39.33], [-7.39, 0.5, 36.68], [-5.59, 1.13, 34.11], [-5.87, -0.85, 31.57], [-6.57, -2.85, 29.04], [-3.71, 1.77, 39.33], [-5.19, 3.04, 36.68], [-3.39, 3.67, 34.11], [-3.83, 1.82, 31.5], [-3.95, -0.03, 28.86], [-1.51, 4.32, 39.33], [-2.99, 5.58, 36.68], [-1.18, 6.22, 34.11], [-1.57, 4.4, 31.57], [-1.94, 2.6, 29.09], [-7.01, 2.41, 39.33], [-0.79, 8.12, 36.68], [-6.69, 4.31, 34.11], [-6.98, 2.39, 31.5], [-7.22, 0.34, 29.08], [-4.81, 4.95, 39.33], [-6.29, -2.68, 36.68], [-4.49, -2.05, 34.11], [-4.92, 4.86, 31.51], [-5.15, 2.98, 27.49]], "relaxed_positions_A": [[-5.14, 2.96, 6.75], [-0.95, 1.39, 7.09], [-3.46, 0.13, 7.1], [-3.3, 2.92, 7.1], [-5.14, -0.0, 7.91], [-2.57, 1.48, 8.48], [-6.95, 3.15, 9.41], [-4.39, 1.3, 9.41], [-1.51, -0.01, 9.41], [-5.14, 2.97, 10.28], [-5.14, -0.0, 10.92], [-3.54, 3.03, 11.73], [-5.99, 4.32, 11.73], [-5.88, 1.55, 11.73], [-2.57, 1.48, 12.68], [-5.14, 2.97, 13.13], [-4.17, 1.42, 14.08], [-1.72, 0.13, 14.08], [-1.82, 2.9, 14.08], [-5.14, 0.0, 14.88], [-2.57, 1.48, 15.57], [-5.88, 1.29, 16.39], [-3.31, 3.16, 16.39], [-3.65, 0.0, 16.39], [-5.14, 2.97, 17.21], [-5.14, 0.0, 17.9], [-6.74, 3.03, 18.7], [-4.28, 4.32, 18.7], [-4.39, 1.55, 18.7], [-2.57, 1.48, 19.65], [-5.14, 2.97, 20.1], [-0.97, 1.42, 21.05], [-3.42, 0.13, 21.05], [-3.32, 2.9, 21.05], [-5.14, 0.0, 21.86], [-2.56, 1.47, 22.53], [-6.94, 3.15, 23.36], [-4.39, 1.32, 23.35], [-1.49, -0.01, 23.38], [-5.14, 2.97, 24.22], [-5.13, 0.02, 24.85], [-3.54, 3.02, 25.73], [-5.98, 4.34, 25.72], [-5.9, 1.57, 25.72], [-2.5, 1.47, 26.31], [-0.0, 2.96, 6.75], [-3.52, 5.84, 7.09], [-6.03, 4.58, 7.1], [-5.87, -1.52, 7.1], [-0.0, 8.9, 7.91], [-5.14, 5.93, 8.48], [-1.81, 3.15, 9.41], [-6.96, -3.14, 9.41], [-4.07, 4.44, 9.41], [-0.0, 2.97, 10.28], [-7.71, 4.45, 10.92], [-6.11, -1.42, 11.73], [-0.85, 4.32, 11.73], [-0.75, 1.55, 11.73], [-5.14, -2.97, 12.68], [0.0, 2.97, 13.13], [-6.74, -3.03, 14.08], [-4.28, 4.58, 14.08], [-4.39, -1.55, 14.08], [0.0, 0.0, 14.88], [-5.14, -2.97, 15.57], [-0.75, 1.29, 16.39], [-5.88, -1.29, 16.39], [-6.22, 4.45, 16.39], [0.0, 2.97, 17.21], [0.0, 0.0, 17.9], [-1.6, 3.03, 18.7], [-6.85, -0.13, 18.7], [-6.96, -2.9, 18.7], [-5.14, -2.97, 19.65], [0.0, 2.97, 20.1], [-3.54, 5.87, 21.05], [-5.99, 4.58, 21.05], [-5.88, -1.55, 21.05], [-7.7, 4.45, 21.86], [-5.13, -2.96, 22.53], [-1.83, 3.14, 23.37], [-6.95, -3.15, 23.37], [-4.08, 4.44, 23.36], [-0.0, 2.97, 24.31], [-7.7, 4.44, 24.85], [-6.08, -1.36, 25.65], [-0.92, 4.32, 25.64], [-0.72, 1.5, 25.65], [-5.16, -2.89, 26.31], [-2.57, 7.41, 6.75], [-6.09, 1.39, 7.09], [-0.89, 4.58, 7.1], [-0.73, 7.37, 7.1], [-2.57, 4.45, 7.91], [-0.0, 5.93, 8.48], [-4.38, -1.3, 9.41], [-1.83, 5.75, 9.41], [-6.64, -0.01, 9.41], [-2.57, -1.48, 10.28], [-2.57, 4.45, 10.92], [-0.97, 7.48, 11.73], [-3.42, -0.13, 11.73], [-3.32, 6.0, 11.73], [-7.71, 1.48, 12.68], [-2.57, 7.42, 13.13], [-1.6, 5.87, 14.08], [-6.85, 0.13, 14.08], [-6.96, 2.9, 14.08], [-2.57, 4.45, 14.88], [-7.71, 1.48, 15.57], [-3.31, 5.74, 16.39], [-0.75, 7.61, 16.39], [-1.08, 4.45, 16.39], [-2.57, 7.42, 17.21], [-2.57, 4.45, 17.9], [-4.17, -1.42, 18.7], [-1.72, -0.13, 18.7], [-1.82, 6.0, 18.7], [-7.71, 1.48, 19.65], [-2.57, 7.42, 20.1], [-6.11, 1.42, 21.05], [-0.85, 4.58, 21.05], [-0.75, 7.35, 21.05], [-2.57, 4.45, 21.86], [-0.01, 5.94, 22.53], [-4.38, -1.28, 23.38], [-1.84, 5.75, 23.38], [-6.64, 0.01, 23.37], [-2.57, -1.48, 24.34], [-2.59, 4.45, 24.85], [-0.91, 7.49, 25.68], [-3.46, -0.07, 25.67], [-3.34, 5.95, 25.68], [-0.05, 5.88, 26.3], [-2.66, -1.84, 39.38], [-4.14, -0.58, 36.72], [-2.33, 0.06, 34.15], [-2.67, -1.51, 31.52], [-3.09, 5.66, 28.86], [-0.46, 0.7, 39.38], [-1.94, 1.96, 36.72], [-0.13, 2.6, 34.15], [-0.59, 0.96, 31.55], [-0.75, 8.03, 28.85], [-5.96, -1.21, 39.38], [-7.44, 0.06, 36.72], [-5.64, 0.69, 34.15], [-5.84, -0.96, 31.56], [-6.51, -2.78, 29.06], [-3.76, 1.33, 39.38], [-5.24, 2.6, 36.72], [-3.44, 3.23, 34.15], [-3.85, 1.84, 31.42], [-3.92, 0.12, 28.92], [-1.56, 3.88, 39.38], [-3.04, 5.14, 36.72], [-1.23, 5.78, 34.15], [-1.57, 4.32, 31.57], [-1.81, 2.65, 29.07], [-7.06, 1.97, 39.38], [-0.84, 7.68, 36.72], [-6.74, 3.87, 34.15], [-6.98, 2.38, 31.46], [-7.16, 0.45, 29.08], [-4.86, 4.51, 39.38], [-6.34, -3.12, 36.72], [-4.54, -2.49, 34.15], [-4.89, 4.78, 31.47], [-5.16, 2.99, 27.49]], "largest_force_eV_per_A": 0.048}, "notes_on_the_results": {"known_limit": "Against measurements of liquid metals on crystals with a gap, this method's works of separation did worse than predicting no change. They are those of ideal, clean faces, and can be many times the measured ones, above all on diamond, SiC and nitrides. ", "warnings": ["The joined cell has rearranged, moving an atom of In in In by 1.4 Å, and another search could end elsewhere.", "The calculated cell of In differs in shape from its measured one by over 5%, so the fit and the strains may not be the real crystal's."]}, "run_times": ["structure search with the learned potential PET-MAD and D3 (170 atoms): 262 s on 16 vCPUs (AMD EPYC).", "r²SCAN+rVV10 potentials and edges of a bulk crystal in our DFT code (30 atoms): 8 s on 16 vCPUs (AMD EPYC).", "HSE06 band edges of a bulk crystal in our DFT code (30 atoms): 11 s on 60 vCPUs (AMD EPYC).", "r²SCAN+rVV10 relaxation of a slab in our DFT code, 3 runs (35 to 170 atoms): 64 to 611 s each on 16 vCPUs (Intel Xeon).", "r²SCAN+rVV10 single point of a slab in our DFT code, 3 runs (35 to 170 atoms): 54 to 336 s each on 16 vCPUs (Intel Xeon)."]}